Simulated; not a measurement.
{"title": "CH₃* + H* → CH₄(g), at a threefold atom at the trench's edge and the dimer atom that it bears (Ga–CH₃ and As–H) on GaAs(001)-β2(2×4)", "sort": "recombinative desorption", "process": "epitaxy on GaAs from the vapour, or its doping, pretreatment or contamination", "equation": "CH₃* + H* → CH₄(g)", "surface": "GaAs(001)-β2(2×4): two As dimers on top and one in a trench. It is clean but for the reacting site. The site is a threefold atom at the trench's edge and the dimer atom that it bears (Ga and As), of which the first bears CH₃ and the second H. In the equation, * marks a group on the surface.", "series": [{"series": "recombinative desorption, as the reaction changes (crystal: GaAs; face: (001)-β2(2×4); cover of the other sites: none; site: a threefold atom at the trench's edge and the dimer atom that it bears)", "what_changes": "the reaction", "here": "CH₃* + H* → CH₄(g), at a threefold atom at the trench's edge and the dimer atom that it bears (Ga–CH₃ and As–H)"}, {"series": "recombinative desorption, as the crystal changes (reaction: CH₃* + H* → CH₄(g); face: (001)-β2(2×4); cover of the other sites: none; site: a threefold atom at the trench's edge and the dimer atom that it bears)", "what_changes": "the crystal", "here": "GaAs, at a threefold atom at the trench's edge and the dimer atom that it bears (Ga–CH₃ and As–H)"}], "method": {"slab": "The slab has 7 atomic layers, and was built at the bulk's r²SCAN+rVV10 lattice constants. Its lowest two layers are held, as is the underside's ending of H on three dangling bonds in four. The top's reconstruction and cover were chosen, and weren't tested against others. For this record DFT relaxed all but the 56 held atoms of the slab's 129 (Ga₄₄As₅₆CH₂₈), in a periodic cell of 15.97 by 15.97 Å at 90° (2.55 nm²) that is 22.5 Å high.", "dft": "Plane-wave PAW DFT in our DFT code, with a cutoff of 510 eV (around which the plane waves fade out), the single k-point (0.25, 0.25), Gaussian smearing of 0.02 eV and a dipole correction. Each gas is one molecule in a box, at the same cutoff. Structures were converged on r²SCAN+rVV10's own forces, to 0.03 eV/Å unless a doubt says otherwise, by our optimiser, in which a learned potential only chooses the next point. Each energy is then a single point with a search for lower electronic states, magnetic ones included. The values in HSE06-D3(BJ), rev-vdW-DF2, RPBE and ωB97M-V are such single points on r²SCAN+rVV10's structures, and not those methods' own minima or saddles. RPBE has no dispersion term, so can put a state that dispersion binds, as it does a large adsorbed molecule, far too high.", "search": "Paths were searched with the potential PET-MAD (PET-MAD-S 1.6, learned from r²SCAN without spin), with D3(BJ) added. From 1 choice of reacting atoms it relaxed 95 poses with the bonds half made, tried to climb from 1 of them to saddles, and drove the bonds from 10 other starts, and found 9 paths, repeats included. One of the lowest paths was then tried in DFT. Each saddle has a negative curvature in DFT, and was followed down on both sides. A lower path, or another reaction altogether, may exist.", "zero_point_terms": "They are harmonic, from the vibrations of 11 atoms at and around the reacting bonds, with all the others held. Each is for r²SCAN+rVV10's own states, and needn't suit a method whose value is between others."}, "known_errors": ["This sort of step missed our check against measurements. Against 6 measured barriers to the desorption of H₂ from Si, Ge and diamond, and of HCl and HBr from Ge, with zero-point terms added and the lowest of our mechanisms for each, r²SCAN+rVV10 was off by 0.33 eV on average (15% of their mean size), and too high in 4. On the same structures the error was 0.34 eV (15%) in HSE06-D3(BJ), 0.43 eV (19%) in rev-vdW-DF2, 0.49 eV (21%) in RPBE. Of 8 differences over 0.3 eV between those cases, r²SCAN+rVV10 had the right sign in 8, and was off by 0.63 eV (39%) on average. Most of the references rest on desorption peaks with an assumed prefactor, and are uncertain by about 15%. The largest misses, on diamond, are each for one mechanism. ", "In 94 random steps of this kind, a second search with two to four times the tries found a path more than 0.1 eV lower, or one with no barrier, in 6, where barriers averaged 1.0 eV. Six slower ones hadn't ended, and neither search can find a mechanism that wasn't among its routes.", "On our structures, mostly of non-metals, VASP's single points repeated 133 of r²SCAN+rVV10's barriers to 0.008 eV on average (1% of their mean size), and 159 reaction energies to 0.012 eV (1%). A finer k-mesh moved such values by under 0.01 eV on average (under 1%), and by 0.17 eV at most.", "Energies are electronic ones, extrapolated to no smearing, with no zero-point, thermal or entropy terms and no spin–orbit coupling. They hold for this slab and coverage, and the slab's size wasn't varied for this case."], "doubts": ["Some of these results are doubtful; see the notes after them."], "reacting_bonds": {"site_and_mechanism": "the two groups join and leave", "bonds_to_form": ["C126–H125"], "bonds_to_break": ["Ga14–C126", "As4–H125"]}, "outcome": "One saddle was found on the path.", "values": [{"quantity": "barrier", "definition": "The energy of the saddle less that of the surface before the step. The path itself starts 0.77 eV above the latter, and no barrier between those two was calculated.", "eV": {"r²SCAN+rVV10": 1.74, "HSE06-D3(BJ)": 1.84, "rev-vdW-DF2": 1.63, "RPBE": 1.65, "ωB97M-V": 2.08}, "agreement": "The slab's 4 methods with dispersion span 0.45 eV, or 26% of r²SCAN+rVV10's value.", "zero_point_term_to_add_eV": {"r²SCAN+rVV10": -0.09}}, {"quantity": "reverse barrier", "definition": "The energy of the saddle less that of the path's end.", "eV": {"r²SCAN+rVV10": 1.92, "HSE06-D3(BJ)": 1.98, "rev-vdW-DF2": 1.96, "RPBE": 2.04, "ωB97M-V": 2.18}, "agreement": "The slab's 4 methods with dispersion span 0.26 eV, or 14% of r²SCAN+rVV10's value.", "zero_point_term_to_add_eV": {"r²SCAN+rVV10": -0.15}}, {"quantity": "reaction energy", "definition": "The energy of the products apart less that of the surface before the step. It's negative where the step releases energy. The surface after is the lowest of 2 relaxed forms.", "eV": {"r²SCAN+rVV10": 0.03, "HSE06-D3(BJ)": 0.11, "rev-vdW-DF2": -0.17, "RPBE": -0.53, "ωB97M-V": 0.15}, "agreement": "The slab's 4 methods with dispersion disagree on the sign, and span 0.32 eV.", "zero_point_term_to_add_eV": {"r²SCAN+rVV10": 0.03}}, {"quantity": "reaction energy before anything leaves", "definition": "The energy of the path's end less that of the surface before the step.", "eV": {"r²SCAN+rVV10": -0.18, "HSE06-D3(BJ)": -0.14, "rev-vdW-DF2": -0.34, "RPBE": -0.39, "ωB97M-V": -0.1}, "agreement": "The slab's 4 methods with dispersion agree on the sign, and span 0.24 eV, or 133% of r²SCAN+rVV10's value. RPBE, without dispersion, has the same sign as r²SCAN+rVV10.", "zero_point_term_to_add_eV": {"r²SCAN+rVV10": 0.06}}, {"quantity": "desorption energy of what leaves", "definition": "The energy of the products apart less that of the path's end. It includes the surface's relaxation afterwards, and no barrier to it was searched for.", "eV": {"r²SCAN+rVV10": 0.21, "HSE06-D3(BJ)": 0.25, "rev-vdW-DF2": 0.17, "RPBE": -0.15, "ωB97M-V": 0.25}, "agreement": "The slab's 4 methods with dispersion agree on the sign, and span 0.08 eV, or 38% of r²SCAN+rVV10's value. RPBE, without dispersion, has the opposite sign to r²SCAN+rVV10.", "zero_point_term_to_add_eV": {"r²SCAN+rVV10": -0.03}}], "rate_constants": {"about": "log₁₀ of rates in s⁻¹ over one saddle at one site, by harmonic transition-state theory. Each takes its method's energies, and r²SCAN+rVV10's quantum vibrations of the atoms that the zero-point terms cover, with those under 50 cm⁻¹ raised to that. The spread is that of the methods with dispersion. It isn't the whole error, since tunnelling, other paths, anharmonic motion and the other atoms' entropy are left out. None is given where a barrier is too low for the theory, or from a molecule that the method binds by under 3kT. They haven't been checked against measurements, and aren't rates of growth or etching.", "tables": [{"of": "From the surface before the step over the saddle.", "rates": [{"celsius": 400, "log10_per_second": {"r²SCAN+rVV10": 0.7, "HSE06-D3(BJ)": -0.1, "rev-vdW-DF2": 1.5, "RPBE": 1.4, "ωB97M-V": -1.9}, "spread_in_decades": 3.4}, {"celsius": 550, "log10_per_second": {"r²SCAN+rVV10": 3.0, "HSE06-D3(BJ)": 2.4, "rev-vdW-DF2": 3.7, "RPBE": 3.5, "ωB97M-V": 0.9}, "spread_in_decades": 2.8}, {"celsius": 700, "log10_per_second": {"r²SCAN+rVV10": 4.6, "HSE06-D3(BJ)": 4.1, "rev-vdW-DF2": 5.2, "RPBE": 5.1, "ωB97M-V": 2.8}, "spread_in_decades": 2.4}]}, {"of": "Backwards from the path's end over the saddle. The molecule can desorb instead, so this doesn't rank gases by how readily they react.", "rates": [{"celsius": 400, "log10_per_second": {"r²SCAN+rVV10": -1.9, "HSE06-D3(BJ)": -2.4, "rev-vdW-DF2": null, "RPBE": null, "ωB97M-V": -3.9}}, {"celsius": 550, "log10_per_second": {"r²SCAN+rVV10": null, "HSE06-D3(BJ)": 0.1, "rev-vdW-DF2": null, "RPBE": null, "ωB97M-V": -1.1}}]}]}, "states": {"about": "All of these are r²SCAN+rVV10's, unless a key names another method. An atom's number is its place in the cell, and a bonded neighbour is any atom within about 1.3 times the sum of the covalent radii, which at a saddle can be a mere contact. Energies count from the surface before the step, with any arriving gas far away. An imaginary wavenumber is from DFT's curvature along a direction that the optimiser's model gave, so its size is a lower limit. Stiff vibrations are the harmonic ones above 1300 cm⁻¹, of the atoms around the reacting bonds alone. Bader's charges are left out where their basins were doubtful, and on a slab with covalent bonds between like atoms, where their signs can mislead. Löwdin's are on another scale, and are too positive by the electrons that their orbitals miss, as their mean shows. A slab's gap and edges are those of the whole thin slab at its k-points, surface states and underside included, so they aren't the material's own. Those points omit Γ, so they can overstate even the slab's gap, and serve only to compare states. Where a molecule has no bound empty level, its LUMO is a state of its box. The dipole is the whole cell's, and is positive where its positive end is on top.", "in_order": [{"state": "the surface before the step", "is": "a minimum", "energy_eV": 0.0, "lengths_Å": {"C126–H125": 3.99, "Ga14–C126": 1.96, "As4–H125": 1.51}, "stiff_vibrations_per_cm": [1439, 1441, 2187, 3031, 3114, 3121], "bonded_neighbours_Å": {"As4": "H125 1.51, As6 2.49, Ga13 2.50, Ga14 2.51", "Ga14": "C126 1.96, As31 2.46, As27 2.51, As4 2.51", "H125": "As4 1.51", "C126": "H129 1.09, H128 1.09, H127 1.09, Ga14 1.96"}, "loewdin_charges_e": {"As4": 0.15, "Ga14": 0.32, "H125": 0.04, "C126": -0.73, "mean of all atoms": 0.03}, "gap_eV": {"r²SCAN+rVV10": 1.56, "HSE06-D3(BJ)": 2.0}, "band_edges_from_the_vacuum_eV": {"r²SCAN+rVV10": {"highest_filled": -5.18, "lowest_empty": -3.62}, "HSE06-D3(BJ)": {"highest_filled": -5.4, "lowest_empty": -3.4}}, "dipole_e_Å": -0.6}, {"state": "the path's start", "is": "a minimum", "energy_eV": 0.77, "lengths_Å": {"C126–H125": 3.14, "Ga14–C126": 1.95, "As4–H125": 1.57}, "other_bonds_since_the_reactants": "Ga14–H125 formed, and As4–Ga14 parted"}, {"state": "the saddle", "is": "a saddle", "energy_eV": 1.74, "lengths_Å": {"C126–H125": 1.59, "Ga14–C126": 2.14, "As4–H125": 1.81}, "angles_deg": {"Ga14–C126–H125": 53, "As4–H125–C126": 172}, "imaginary_wavenumber_per_cm": 1178, "stiff_vibrations_per_cm": [1384, 1436, 1441, 2999, 3085, 3135], "bonded_neighbours_Å": {"As4": "H125 1.81, As6 2.49, Ga13 2.53, Ga14 2.61", "Ga14": "H125 1.74, C126 2.14, As31 2.40, As27 2.46, As4 2.61", "H125": "Ga14 1.74, As4 1.81", "C126": "H129 1.09, H128 1.09, H127 1.10, Ga14 2.14"}, "loewdin_charges_e": {"As4": -0.09, "Ga14": 0.31, "H125": 0.18, "C126": -0.71, "mean of all atoms": 0.03}, "gap_eV": {"r²SCAN+rVV10": 1.6, "HSE06-D3(BJ)": 2.03}, "dipole_e_Å": -0.74}, {"state": "the path's end", "is": "a minimum", "energy_eV": -0.18, "lengths_Å": {"C126–H125": 1.09, "Ga14–C126": 3.29, "As4–H125": 3.66}, "bonded_neighbours_Å": {"As4": "Ga14 2.39, Ga13 2.52, As6 2.51", "Ga14": "As4 2.39, As31 2.41, As27 2.46", "H125": "C126 1.09", "C126": "H129 1.09, H128 1.09, H127 1.09, H125 1.09"}, "loewdin_charges_e": {"As4": -0.04, "Ga14": 0.23, "H125": 0.19, "C126": -0.63, "mean of all atoms": 0.03}, "gap_eV": {"r²SCAN+rVV10": 1.58, "HSE06-D3(BJ)": 2.02}, "dipole_e_Å": -0.8}, {"state": "the surface after the step", "is": "a minimum", "bonded_neighbours_Å": {"As4": "Ga14 2.39, Ga13 2.52, As6 2.51", "Ga14": "As4 2.39, As31 2.41, As27 2.46"}, "loewdin_charges_e": {"As4": -0.03, "Ga14": 0.23, "mean of all atoms": 0.03}, "gap_eV": {"r²SCAN+rVV10": 1.58, "HSE06-D3(BJ)": 2.01}, "band_edges_from_the_vacuum_eV": {"r²SCAN+rVV10": {"highest_filled": -5.35, "lowest_empty": -3.77}, "HSE06-D3(BJ)": {"highest_filled": -5.57, "lowest_empty": -3.55}}, "dipole_e_Å": -0.85}, {"state": "the leaving gas", "is": "a molecule of CH₄", "lengths_Å": {"C126–H125": 1.09}, "bonded_neighbours_Å": {"H125": "C126 1.09", "C126": "H127 1.09, H125 1.09, H129 1.09, H128 1.09"}, "loewdin_charges_e": {"H125": 0.21, "C126": -0.65, "mean of all atoms": 0.04}, "homo_lumo_gap_eV": {"r²SCAN+rVV10": 9.74, "HSE06-D3(BJ)": 10.18}}]}, "structures": {"about": "Positions in Å of the reacting groups and the atoms that hold them, with the vacuum along +z. The slab is periodic in its plane, so two bonded atoms may be printed a cell apart. The minima and saddles are r²SCAN+rVV10's.", "the path's start": "As4 7.86 6.84 15.71; As6 7.95 9.34 15.64; Ga13 5.97 6.24 14.16; Ga14 10.43 6.03 13.90; As27 10.10 3.92 12.71; As31 10.15 7.96 12.44; H125 8.74 6.57 14.43; C126 11.70 6.11 15.38; H127 12.70 5.93 14.98; H128 11.68 7.09 15.85; H129 11.47 5.34 16.11", "the saddle": "As4 7.96 6.79 15.60; As6 8.03 9.28 15.63; Ga13 6.05 6.17 14.06; Ga14 9.82 6.13 13.89; As27 10.06 3.97 12.75; As31 10.13 8.01 12.42; H125 9.73 6.40 15.61; C126 11.30 6.17 15.44; H127 12.13 5.99 14.75; H128 11.48 7.11 15.94; H129 11.27 5.34 16.15", "the path's end": "As4 8.03 6.72 15.61; As6 8.02 9.23 15.62; Ga13 6.08 6.19 14.10; Ga14 9.48 6.13 13.81; As27 10.08 3.98 12.77; As31 10.14 7.99 12.42; H125 11.69 6.80 15.60; C126 12.42 6.06 15.28; H127 12.48 6.03 14.19; H128 13.40 6.36 15.66; H129 12.16 5.08 15.66"}, "notes_on_the_results": {"doubts": ["As relaxed, the path's start differs from the surface as it was built and described: it has lost 1 As–Ga bond.", "The path's start lies 0.77 eV above the surface before the step. No path up to it was converged, so a higher saddle may lie there."]}, "run_times": ["relaxations with the learned potential PET-MAD and D3(BJ) (129 atoms): 34 s on 8 vCPUs (Intel Xeon).", "search for the step's paths with the learned potential PET-MAD and D3(BJ) (129 atoms): 1,719 s on 16 vCPUs (AMD EPYC).", "r²SCAN+rVV10 relaxation in our DFT code, with the learned potential PET-MAD choosing the steps, 3 runs (124 to 129 atoms): 82 to 179 s each on 16 vCPUs (AMD EPYC).", "r²SCAN+rVV10 single point in our DFT code, with a search for lower electronic states, 7 runs (124 to 129 atoms): 209 to 1,841 s each on 16 vCPUs (AMD EPYC, Intel Xeon).", "r²SCAN+rVV10 search for saddles and their ends in our DFT code, with the learned potential PET-MAD choosing the steps (129 atoms): 1,878 s on 16 vCPUs (AMD EPYC).", "r²SCAN+rVV10 relaxation of a molecule in our DFT code, with the learned potential PET-MAD choosing the steps (5 atoms): 27 s on 8 vCPUs (AMD EPYC).", "r²SCAN+rVV10 single point of a molecule in our DFT code, with a search for lower electronic states (5 atoms): 31 s on 8 vCPUs (AMD EPYC).", "rev-vdW-DF2 single point of a molecule in our DFT code, with a search for lower electronic states (5 atoms): 13 s on 8 vCPUs (AMD EPYC).", "RPBE single point of a molecule in our DFT code, with a search for lower electronic states (5 atoms): 8 s on 8 vCPUs (AMD EPYC).", "HSE06-D3(BJ) single point of a molecule in our DFT code, with a search for lower electronic states (5 atoms): 14 s on 8 vCPUs (AMD EPYC).", "ωB97M-V single point of a molecule in our DFT code, with a search for lower electronic states (5 atoms): 38 s on 8 vCPUs (AMD EPYC).", "rev-vdW-DF2 single point in our DFT code, with a search for lower electronic states (129 atoms): 131 s on 16 vCPUs (AMD EPYC).", "RPBE single point in our DFT code, with a search for lower electronic states (129 atoms): 174 s on 16 vCPUs (AMD EPYC).", "HSE06-D3(BJ) single point in our DFT code, with a search for lower electronic states (129 atoms): 2,992 s on 16 vCPUs (AMD EPYC 9755).", "a run of our DFT code that needed more memory, 3 runs (124 to 129 atoms): 1,054 to 3,337 s each on 16 vCPUs (AMD EPYC, Intel Xeon 6975P-C).", "ωB97M-V single point in our DFT code, with a search for lower electronic states (129 atoms): 3,031 s on 32 vCPUs (AMD EPYC).", "rev-vdW-DF2 single points on 3 structures in our DFT code, with a search for lower electronic states (129 atoms): 537 s on 16 vCPUs (AMD EPYC).", "RPBE single points on 3 structures in our DFT code, with a search for lower electronic states (129 atoms): 337 s on 16 vCPUs (AMD EPYC).", "HSE06-D3(BJ) single points on 3 structures in our DFT code, with a search for lower electronic states (129 atoms): 3,851 s on 32 vCPUs (Intel Xeon).", "ωB97M-V single points on 3 structures in our DFT code, with a search for lower electronic states (129 atoms): 6,614 s on 32 vCPUs (Intel Xeon).", "r²SCAN+rVV10 force constants by finite differences in our DFT code, 4 runs (124 to 129 atoms): 870 to 3,004 s each on 16 vCPUs (AMD EPYC, Intel Xeon).", "r²SCAN+rVV10 force constants by finite differences in our DFT code (5 atoms): 63 s on 8 vCPUs (AMD EPYC)."]}